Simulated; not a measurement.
{"formula": "Sc2ZrRh3", "space_group": "Cmmm", "property": "electric field gradients and quadrupole couplings", "method": {"name": "r²SCAN", "program": "dft", "known_error": "In our tests on 74 crystals, 83 quadrupole couplings of various elements lay typically 10% from the measured ones, and within 25% four times in five, though small ones can be far off."}, "notes": ["The gradients are for atoms at rest. Vzz is the tensor's principal value of largest size. A coupling is the size of eQVzz/h, for the isotope's tabulated quadrupole moment Q (Stone, IAEA, INDC(NDS)-0833, 2021). A site's number counts its element's sites in the structure's order."], "caution": "Some of these results are doubtful; see the notes after them.", "structure": {"cell": {"a": 4.587, "b": 13.765, "c": 3.23}, "sites": [["Sc", "4i", 0, 0.3311, 0], ["Zr", "2a", 0, 0, 0], ["Rh", "2c", 0.5, 0, 0.5], ["Rh", "4j", 0, 0.1646, 0.5]], "relaxed_in": "r²SCAN", "starting_structure": "a calculated one from the Alexandria database"}, "values": {"sites": {"Sc": {"Vzz_1e21_V_per_m2": -0.21, "asymmetry": 0.3, "Vzz_axis": "along a", "isotope": "45Sc", "quadrupole_coupling_size_MHz": 1.1, "highest_NQR_line_MHz": 0.234}, "Zr": {"Vzz_1e21_V_per_m2": 0.76, "asymmetry": 0.17, "isotope": "91Zr", "quadrupole_coupling_size_MHz": 3.22, "highest_NQR_line_MHz": 0.96}, "Rh1": {"Vzz_1e21_V_per_m2": -1.45, "asymmetry": 0.54}, "Rh2": {"Vzz_1e21_V_per_m2": 0.92, "asymmetry": 0.55}}}, "ground_state": {"method": "r²SCAN", "program": "dft", "energy_above_hull_meV_per_atom": 21, "magnetic_order": "none"}, "notes_on_the_results": {"notes": ["At Sc, a coarser mesh of k-points changes the gradient by 7%.", "At Zr, Rh1 and Rh2, a coarser mesh of k-points may change the gradient by up to a quarter, or by 0.04 × 10²¹ V/m² where it is small."]}, "run_times": {"this_property": ["r²SCAN single point with electric field gradients (6 atoms, 3,900 k-points): 17 s on 16 vCPUs (AMD EPYC).", "r²SCAN single point with electric field gradients (6 atoms, 1,800 k-points): 36 s on 4 vCPUs (AMD EPYC).", "Together these used 6.9 vCPU-minutes."]}}